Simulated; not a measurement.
{"formula": "La6AgGa", "space_group": "I4/mmm", "property": "magnetic ground state among collinear orders", "method": {"name": "r²SCAN", "program": "dft", "known_error": "On metals with no moment on V to Ni or in an f shell in our tests, it told rightly whether a magnet has a net moment or is an antiferromagnet in 4 of 7, gave moments to 7 of 18 that have no magnetic order, and made weak magnets' moments several times too large. Its competing phases and elements may have used any of our builds. Put on one zero, their energies agreed within 0.13 meV per atom in nine of ten, but about one magnetic run in fifty ended in another state."}, "notes": ["The moments are spins alone, and a site's is that within a sphere whose radius is about 0.4 of its atom's shortest bond.", "A label such as La1 counts that element's sites, in the structure's order.", "r²SCAN can give a metal moments that are too large, or that the real one lacks, and can choose the wrong order."], "caution": "Some of these results are doubtful; see the notes after them.", "values": {"magnetic_order": "antiferromagnetic", "kind_of_order_is_decided_in_this_method": true, "net_moment_μB_per_formula_unit": 0.0, "site_moments_μB": {"La1": [0.04, -0.04], "La2": [0.3, -0.3], "Ga": [0.08, -0.08]}, "list_of_orders": [{"order": "the ground state's order (spins opposed in none of the La2–La2 pairs at 3.58 Å and all at 4.95 Å)", "energy_meV_per_magnetic_atom": -34}, {"order": "spins opposed in all of the La2–La2 pairs at 3.58 Å and all at 4.95 Å", "energy_meV_per_magnetic_atom": -27}, {"order": "no moments", "energy_meV_per_magnetic_atom": 0}]}, "structure": {"cell": {"a": 5.478, "c": 17.633}, "sites": [["La", "4e", 0, 0, 0.2528], ["La", "8g", 0, 0.5, 0.1012], ["Ag", "2a", 0, 0, 0], ["Ga", "2b", 0, 0, 0.5]], "relaxed_in": "r²SCAN", "starting_structure": "a calculated one from the Alexandria database"}, "ground_state": {"method": "r²SCAN", "program": "dft", "energy_above_hull_meV_per_atom": 9}, "notes_on_the_results": {"notes": ["By their coarse meshes of k-points, the list's energies can be several meV off.", "Spins are parallel out to 3.87 Å, and opposed in all of the La2–La2 pairs at 5.25 Å and in none at 5.27 Å. The spins form (001) layers 3.6 to 5.2 Å apart, two up and two down.", "This is the lowest state found from eight collinear starts. The list's distances and energies, per magnetic atom, are from rougher runs with fewer k-points, on the structure relaxed from parallel spins. With the two compared states relaxed and with the full k-points, this state lies 64 meV per magnetic atom below the state without moments. The atoms that count as magnetic here are 2/3 of the La."]}}